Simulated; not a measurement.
{"property": "capture of carriers at a defect's level", "host": "anatase TiO₂", "formula": "TiO2", "space_group": "I4_1/amd", "defect": "Cr on a site of Ti", "symbol": "Cr_Ti", "level": "(0/-1)", "series": ["Capture at the levels of Cr_Ti in anatase TiO₂", "Capture at the (0/-1) level of Cr_Ti in anatase TiO₂, alone and with a neighbouring defect", "Capture at the (0/-1) level of defects on a site of Ti in anatase TiO₂", "Capture at the (0/-1) level of Cr on a cation's site, in several hosts"], "method": "Every value is calculated by DFT, and not measured, in our plane-wave PAW DFT code. Each is under its method's name: the screened hybrid HSE06; DD-r²SCAN, which is r²SCAN with a share of 1/ε∞ = 0.166 of unscreened exact exchange; the middle-range hybrid HISS; or plain r²SCAN, whose gap is too narrow. The cell has 162 sites, on r²SCAN's lattice, with one mean-value k-point and smooth cutoffs centred on 510 eV (HSE06 and HISS) and 540 eV (DD-r²SCAN and r²SCAN). Each charge's start came from a search of many sites, shapes and spins in r²SCAN and HSE06. HSE06 relaxed those starts. To find two states that a downhill path joins, one charge's structure is then given the other charge and relaxed. Each method relaxed both states at those spins, and followed each along the line through the minima, with closed shells kept unpolarised. Lower electronic states were searched for at both minima's structures, and not at the other points. The points take a looser SCF tolerance than the default, which moved a test's energy by under 0.2 meV. Where the carrier leaves its orbital on the defect, the difference of the two curves is extended as a straight line. Levels have Kumagai and Oba's correction (Phys. Rev. B 89, 195205), and count from that method's own band edges. The ions beyond the cell are added, as a second vibration that a point charge displaces, to the relaxation energies, Huang–Rhys factors, light, barriers and cross-sections. Cross-sections follow Alkauskas, Yan and Van de Walle (Phys. Rev. B 90, 075202), on each method's anharmonic curves. All take HSE06's electron–phonon coupling with the bands within 26 meV of the edge, uncorrected for the cell's charge, and a point charge's Sommerfeld factor at HSE06's harmonic mean mass. That analysis is by our own code. There is no spin–orbit coupling, dispersion term, vibrational entropy or narrowing of the gap by vibrations.", "lab_check": {"result": "This kind missed most of the marks that were set before it was compared with measurements. Only its levels passed. The figures are HSE06's, mostly for Si, Ge and GaN, and no gate oxide or silicon nitride was checked.", "levels": "Passed in HSE06 and DD-r²SCAN, and missed in the other two. 55 of 57 were found, and missed by 0.13 eV on average (10% of the gap), and by up to 0.67. DD-r²SCAN's missed by 0.13, HISS's by 0.18 and r²SCAN's by 0.28. Differences within a host missed by 0.14 eV, which is 90% of their mean size, though those over 0.2 eV had the right sign in 93% of pairs. The only three in oxides (Ga₂O₃ and ZnO) were all about 0.4 eV too shallow (34 to 71% of their depth). HSE06's gaps of GaN and AlN are 8% too narrow, and the other hybrids' 5 to 16% too wide. Oxides' gaps may be further off.", "relaxation_energies": "Missed. 20 were too large by 0.17 eV on average (53% of the measured mean), as an offset and not a factor, and the other hybrids' were larger still. In GaN about 0.07 eV of that comes from how the measured ones are defined. Changes within a host were good to 28%, and those over 0.1 eV had the right sign in 96% of pairs. Ten phonon energies were 37% too low, largely as they leave out the ions beyond the cell.", "light": "Missed. All 16 energies were too low, by 0.45 eV on average (17%; DD-r²SCAN's missed by 12% and HISS's by 11%) and by up to 1.3 in ZnO, though changes over 0.2 eV within a host all had the right sign. Ten widths in GaN were within 11% on average, but their order was unreliable.", "cross_sections": "Missed badly. 30 of 44 got a value. The 16 that release under three times their relaxation energy were off by a median factor of 10, and by up to 10⁵. The other 14 were off by a median factor of about 6,000, and by up to 10¹⁰ or more, nearly all too low, as were all 7 at attractive centres.", "barriers": "Missed. The cross-sections' own had a value for only 11, which missed by 0.02 eV on average, or as much as their size. Of the 16 classical barriers on the curves, 8 were under 0.1 eV, and the rest were 0.12 to 2.3 eV. So a high barrier or a small cross-section here doesn't show that the real capture is slow."}, "known_error": "A random sample, of 69 levels of 25 defects, was repeated in HSE06 in a cell about twice as large, at one k-point. In gaps over 2 eV the levels moved by 0.3% of the gap on average, the relaxation energies by 1.5% of their mean and the barriers by 5% of theirs. In narrower gaps those were 1.3%, 7% and 27%, the last mostly in a few cases. Cross-sections typically moved under twofold, but at worst by over 10⁵ (in Ge). By the later, fuller set of those repeats, about one in nine distances between the minima, and one in seven Huang–Rhys factors, moved by 10% or more. Searching 26 crossings in all coordinates changed their barriers by about 20% of their mean, and lowered 5 by over 0.1 eV. In a small cell, VASP's HSE06 repeated 172 sums of the two relaxation energies to 0.3% of their mean in the wider gaps, and to 0.5% in the narrower. In one more it ended in another electronic state, and was 55% higher. A barrier that rests on an extended curve is rough. Searching 47 defects again, with three times the random moves, found a state that was over 0.1 eV lower at 5 of their 154 stable charges (3%), all in oxides.", "definitions": "Q is the mass-weighted distance along the straight line from the higher charge's minimum (x = 0) to the lower's (x = 1). A charge's relaxation energy is its energy at the other's structure above its own minimum. Its phonon energy is from the cell's curvature along Q about that minimum, and its Huang–Rhys factor counts the phonons in its relaxation. A barrier on the curves is the least classical energy at which the two states meet, with the carrier at its band's edge. Tunnelling or a crossing off the line can make a real activation energy far lower, and a repulsive centre's field adds to it. Marcus's is (released − λ)²/4λ, for the mean relaxation energy λ, where the two are within twofold. A capture is inverted if it releases more than the final charge's relaxation energy. Light's energies are vertical ones, between the level and that band's edge. They're given where they lie in the gap and both charges keep the carrier on the defect, and don't show that it glows. A width is at half height, for a Gaussian. It takes one vibration along the line for all those in the cell, and so is narrower than they would give wherever soft and stiff ones both take part. A cross-section is for direct capture by many phonons alone, into one final structure, and is the coefficient over √(3kT/m), with the density-of-states mass. It leaves out capture through excited or hydrogen-like states, other vibrations, Auger capture and light, so a real one can be far larger. The carrier is taken to be in its band, though many oxides trap holes by themselves. A host's atom between the sites, with an empty site beside it, has sometimes just swung aside by about 1 Å, with its bonds whole. A small v is a vacancy.", "notes_with_values_in_HSE06_unless_they_name_another_method": ["In this host HSE06 traps a hole with no defect, about 0.51 eV from its band's edge. So a defect binds one only by as much as its level is deeper than that.", "Some of these results are doubtful; see the notes after them."], "band_gap_eV": {"HSE06": 3.68, "DD-r²SCAN": 3.97, "HISS": 4.47, "r²SCAN": 2.52}, "level_above_valence_band_eV": {"HSE06": 1.81, "DD-r²SCAN": 1.85, "HISS": 1.98, "r²SCAN": 1.45}, "distance_between_the_minima_u½Å": {"HSE06": 1.77, "DD-r²SCAN": 1.73, "HISS": 1.72, "r²SCAN": 1.64}, "longest_move_of_an_atom_Å": {"HSE06": 0.13, "DD-r²SCAN": 0.12, "HISS": 0.14, "r²SCAN": 0.11}, "part_of_each_relaxation_energy_from_ions_beyond_the_cell_eV": 0.24, "states": [{"charge": 0, "net_spin_μB": 2, "structure_in_HSE06": "One Cr lies on a 6-fold site of Ti, with 6 O at 1.76 to 2.06 Å.", "relaxation_energy_eV": {"HSE06": 1.03, "DD-r²SCAN": 1.04, "HISS": 1.13, "r²SCAN": 0.86}, "phonon_energy_meV": {"HSE06": 51, "DD-r²SCAN": 52, "HISS": 55, "r²SCAN": 48}, "Huang_Rhys_factor": {"HSE06": 18.0, "DD-r²SCAN": 18.0, "HISS": 19.0, "r²SCAN": 15.0}}, {"charge": -1, "net_spin_μB": 3, "structure_in_HSE06": "One Cr lies on a 6-fold site of Ti, with 6 O at 1.97 to 1.98 Å.", "relaxation_energy_eV": {"HSE06": 1.17, "DD-r²SCAN": 1.16, "HISS": 1.28, "r²SCAN": 0.95}, "phonon_energy_meV": {"HSE06": 48, "DD-r²SCAN": 49, "HISS": 52, "r²SCAN": 47}, "Huang_Rhys_factor": {"HSE06": 22.0, "DD-r²SCAN": 21.0, "HISS": 22.0, "r²SCAN": 18.0}}], "electron_capture": {"reaction": "Cr_Ti(0) + e⁻ → Cr_Ti(-1)", "centre": "neutral", "energy_released_eV": {"HSE06": 1.87, "DD-r²SCAN": 2.12, "HISS": 2.49, "r²SCAN": 1.07}, "barrier_rests_on_an_extended_curve_in": "r²SCAN", "barrier_on_the_curves_eV": {"r²SCAN": 0.0}, "Marcus's_barrier_eV": {"HSE06": 0.13, "DD-r²SCAN": 0.24, "HISS": 0.34, "r²SCAN": 0.01}, "emitted_light_eV": {"HSE06": 0.7, "DD-r²SCAN": 0.95, "HISS": 1.2, "r²SCAN": 0.12}, "its_width_at_0_K_eV": {"DD-r²SCAN": 0.64, "HISS": 0.69}, "absorbed_light_that_frees_the_carrier_eV": {"HSE06": 2.89, "DD-r²SCAN": 3.15, "HISS": 3.62, "r²SCAN": 1.93}, "doubts_on_the_cross_section": "The coupling along the line is very weak, as it is where symmetry forbids it, so other vibrations, or a band just past the edge, may carry the capture.", "direct_multiphonon_cross_section_at_300_K_cm²": {"HSE06": 2.1e-20, "DD-r²SCAN": 5.3e-21, "HISS": 1.4e-21}, "its_range_among_the_hybrids_in_decades": 1.2, "in_HSE06": {"coupling_eV_per_u½Å": 0.0008, "coupling_taken_at": "Cr_Ti(0)", "Sommerfeld_factor_at_300_K": 1.0, "coefficient_at_300_K_cm³_per_s": 2.6e-13, "cross_section_cm²": {"150 K": 2e-20, "450 K": 2.6e-20}, "its_activation_energy_near_300_K_eV": 0.01}}, "hole_capture": {"reaction": "Cr_Ti(-1) + h⁺ → Cr_Ti(0)", "centre": "attractive", "energy_released_eV": {"HSE06": 1.81, "DD-r²SCAN": 1.85, "HISS": 1.98, "r²SCAN": 1.45}, "barrier_rests_on_an_extended_curve_in": "HSE06, DD-r²SCAN, HISS and r²SCAN", "barrier_on_the_curves_eV": {"r²SCAN": 0.09}, "Marcus's_barrier_eV": {"HSE06": 0.11, "DD-r²SCAN": 0.13, "HISS": 0.12, "r²SCAN": 0.08}, "emitted_light_eV": {"HSE06": 0.78, "DD-r²SCAN": 0.82, "HISS": 0.84, "r²SCAN": 0.59}, "absorbed_light_that_frees_the_carrier_eV": {"HSE06": 2.98, "DD-r²SCAN": 3.02, "HISS": 3.26, "r²SCAN": 2.41}, "doubts_on_the_cross_section": "The coupling along the line is very weak, as it is where symmetry forbids it, so other vibrations, or a band just past the edge, may carry the capture. An attractive centre often captures much faster through its hydrogen-like states.", "direct_multiphonon_cross_section_at_300_K_cm²": {"HSE06": 1.4e-17, "DD-r²SCAN": 8.8e-18, "HISS": 9.5e-18, "r²SCAN": 3.2e-17}, "its_range_among_the_hybrids_in_decades": 0.2, "in_HSE06": {"coupling_eV_per_u½Å": 0.0026, "coupling_taken_at": "Cr_Ti(0)", "Sommerfeld_factor_at_300_K": 4.2, "coefficient_at_300_K_cm³_per_s": 1.3e-10, "cross_section_cm²": {"150 K": 1.7e-17, "450 K": 1.5e-17}, "its_activation_energy_near_300_K_eV": 0.0}}, "agreement_between_methods": {"the_level_lies": {"in the gap's lower half": "HSE06, DD-r²SCAN and HISS", "in the gap's upper half": "r²SCAN"}, "the_lower_barrier_on_the_curves_is": {"neither, within 0.05 eV or both too high": "HSE06 and DD-r²SCAN", "the hole's": "HISS", "the electron's": "r²SCAN"}, "the_electron's_capture_is": {"inverted": "HSE06, DD-r²SCAN, HISS and r²SCAN"}, "the_hole's_capture_is": {"inverted": "HSE06, DD-r²SCAN, HISS and r²SCAN"}, "range_of_λ_among_the_hybrids_as_percent_of_its_mean": 10}, "atoms_in_HSE06": {"orbital_that_takes_the_carrier": "By Löwdin's projections at x = 0.5 and one k-point, which can make like atoms differ, it has 69% on Cr1 (mostly d) and 12% on O1 (mostly p), and 0% on the half of the atoms that is furthest from the defect.", "bonds_and_near_distances_that_change_most_Å_from_0_to_-1": ["O1–Cr1 1.763 → 1.983", "Ti1–O1 2.043 → 1.904", "O1–Ti2 2.042 → 1.908", "Ti1–O8 1.857 → 1.958", "Ti2–O7 1.856 → 1.956", "Ti3–O2 1.958 → 1.869"], "columns": "atom | place at x = 0, in Å from the defect's middle | move to x = 1, in Å | moments at x = 0 and 1, in μB | Bader charges likewise", "nearest_atoms": ["Cr1 | 0.00 0.00 0.00 | 0.00 0.00 0.09 | 1.92 2.71 | 2.17 1.95", "O1 | 0.00 0.00 -1.76 | 0.00 0.00 -0.13 | -0.07 0.03 | -1.11 -1.21", "O2 | 1.83 0.00 0.48 | 0.10 0.00 0.02 | 0.01 0.03 | -1.19 -1.21", "O3 | -1.83 0.00 0.48 | -0.10 0.00 0.02 | 0.01 0.03 | -1.19 -1.21", "O4 | 0.00 1.93 -0.31 | 0.00 0.00 0.00 | 0.03 0.03 | -1.19 -1.21", "O5 | 0.00 -1.93 -0.32 | 0.00 0.00 0.00 | 0.03 0.03 | -1.19 -1.21", "O6 | 0.00 0.00 2.06 | 0.00 0.00 0.02 | 0.01 0.03 | -1.20 -1.21", "Ti1 | 0.00 -1.98 -2.27 | 0.00 0.11 0.01 | 0.01 0.01 | 2.44 2.45", "Ti2 | 0.00 1.98 -2.28 | 0.00 -0.11 0.01 | 0.01 0.01 | 2.44 2.45", "Ti3 | 3.75 0.00 0.09 | 0.00 0.00 0.00 | 0.00 0.01 | 2.45 2.44", "O7 | 0.00 3.79 -1.89 | 0.00 -0.01 0.00 | 0.00 0.00 | -1.22 -1.23", "O8 | 0.00 -3.79 -1.89 | 0.00 0.01 0.01 | 0.00 0.00 | -1.22 -1.23"]}, "curves_in_HSE06": {"columns": "x | Q in u½Å | the cell's energy in eV above its own minimum, of Cr_Ti(0) | of Cr_Ti(-1). Brackets mark a point that the curve leaves out, as one charge's electrons are changing their state there or before it, and a dash one that wasn't obtained.", "points": ["-1.37 | -2.43 | 2.644 | –", "-1.06 | -1.88 | 1.438 | –", "-0.74 | -1.31 | 0.634 | (2.680)", "-0.39 | -0.70 | 0.166 | 1.883", "0.00 | 0.00 | 0.000 | 0.928", "0.25 | 0.44 | 0.057 | 0.510", "0.50 | 0.89 | 0.219 | 0.223", "0.75 | 1.33 | 0.472 | 0.055", "1.00 | 1.77 | (0.784) | 0.000", "1.40 | 2.48 | (1.261) | 0.138", "1.83 | 3.24 | – | 0.605", "2.25 | 3.99 | – | 1.413", "2.68 | 4.75 | – | 2.618"]}, "host_crystal": {"primitive_cell_Å": ["-3.7775 0.0000 0.0000", "0.0000 -3.7775 0.0000", "1.8888 1.8888 4.7904"], "supercell_matrix": [[2, -1, 2], [1, -2, -2], [4, 1, 1]], "nearest_image_Å": 12.8, "means_over_directions_in_r²SCAN": {"optical_permittivity": 6.02, "static_permittivity": 47.8, "mean_longitudinal_optical_phonon_meV": 100}, "masses_of_one_band_and_valley_in_HSE06": {"electron": {"density_of_states": 0.86, "harmonic_mean": 0.61}, "hole": {"density_of_states": 1.5, "harmonic_mean": 1.4}}}, "notes_on_the_results": {"notes_with_values_in_HSE06_unless_they_name_another_method": ["In HSE06, DD-r²SCAN, HISS and r²SCAN the carrier changes its orbital on the defect between the minima. The curves keep to one orbital, so barriers beyond that change are less sure."]}, "run_times": ["HSE06 relaxation and search for lower electronic states in our DFT code, 3 runs (162 atoms): 38 to 55 s each on one H100.", "HSE06 in our DFT code: both charges' relaxations, the points of both curves, and the searches for lower electronic states (162 atoms): 255 s on one H100.", "HSE06 relaxation of the perfect supercell, and band edges in the primitive cell, in our DFT code (162 atoms): 15 s on one H100.", "HSE06 electron–phonon couplings with the band edges in our DFT code (162 atoms): 130 s on one H100.", "DD-r²SCAN in our DFT code: both charges' relaxations, the points of both curves, and the searches for lower electronic states (162 atoms): 298 s on one H100.", "DD-r²SCAN relaxation of the perfect supercell, and band edges in the primitive cell, in our DFT code (162 atoms): 18 s on one H100.", "HISS in our DFT code: both charges' relaxations, the points of both curves, and the searches for lower electronic states (162 atoms): 409 s on one H100.", "HISS relaxation of the perfect supercell, and band edges in the primitive cell, in our DFT code (162 atoms): 43 s on one H100.", "r²SCAN in our DFT code: both charges' relaxations, the points of both curves, and the searches for lower electronic states (162 atoms): 1,491 s on 32 vCPUs (AMD EPYC 9755).", "r²SCAN relaxation of the perfect supercell, and band edges in the primitive cell, in our DFT code (162 atoms): 27 s on 32 vCPUs (AMD EPYC 9755)."]}